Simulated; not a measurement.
{"formula": "Ca2FeSbO6", "space_group": "P2_1/m", "property": "magnetic ground state among collinear orders", "method": {"name": "r²SCAN+U (U = 2.5 eV on Fe)", "program": "dft", "known_error": "On oxides and halides with a U in our tests, it told rightly whether a magnet has a net moment or is an antiferromagnet in 158 of 184, missed measured ordered moments by 0.3 μB on average, and gave an order to 10 of 11 that really have none. Its competing phases and elements may have used any of our builds. Put on one zero, their energies agreed within 0.13 meV per atom in nine of ten, but about one magnetic run in fifty ended in another state."}, "notes": ["The moments are spins alone, and a site's is that within a sphere whose radius is about 0.4 of its atom's shortest bond.", "A label such as O3 counts that element's sites, in the structure's order.", "The values with spin–orbit coupling rest on a further run, with no atom moved and the spins started along c. All the others leave it out.", "In our tests on oxides, the gap in r²SCAN with a U missed measured ones by 0.5 eV on average, and was about as often too wide as too narrow."], "caution": "Some of these results are doubtful; see the notes after them.", "values": {"magnetic_order": "antiferromagnetic", "kind_of_order_is_decided_in_this_method": true, "net_moment_μB_per_formula_unit": 0.0, "site_moments_μB": {"Fe": [3.96, -3.96], "O3": [0.06, -0.06], "O4": [0.06, -0.06]}, "with_spin_orbit": {"sizes_of_spin_moments_μB": {"Fe": 3.96}}, "without_it_on_the_same_k_points": {"sizes_of_spin_moments_μB": {"Fe": 3.96}}, "list_of_orders": [{"order": "the ground state's order (spins opposed in all of the Fe–Fe pairs at 3.86 Å, all at 5.44 Å and all at 5.59 Å)", "energy_meV_per_magnetic_atom": -99}, {"order": "spins opposed in all of the Fe–Fe pairs at 3.86 Å, none at 5.44 Å and all at 5.59 Å", "energy_meV_per_magnetic_atom": -94}, {"order": "spins opposed in all of the Fe–Fe pairs at 3.86 Å, all at 5.44 Å and none at 5.59 Å", "energy_meV_per_magnetic_atom": -90}, {"order": "spins opposed in all of the Fe–Fe pairs at 3.86 Å, none at 5.44 Å and none at 5.59 Å", "energy_meV_per_magnetic_atom": -87}, {"order": "parallel spins", "energy_meV_per_magnetic_atom": 0}]}, "structure": {"cell": {"a": 5.437, "b": 7.712, "c": 5.592, "beta": 90}, "sites": [["Ca", "2e", 0.0167, 0.25, 0.5643], ["Ca", "2e", 0.4956, 0.25, 0.0423], ["Fe", "2a", 0, 0, 0], ["Sb", "2d", 0.5, 0, 0.5], ["O", "2e", 0.6002, 0.25, 0.4686], ["O", "2e", 0.9188, 0.25, 0.9743], ["O", "4f", 0.2087, 0.0474, 0.303], ["O", "4f", 0.3058, 0.0485, 0.7894]], "relaxed_in": "r²SCAN+U (U = 2.5 eV on Fe)", "starting_structure": "a calculated one from the Materials Project"}, "ground_state": {"method": "r²SCAN+U", "program": "dft", "energy_above_hull_meV_per_atom": 19}, "notes_on_the_results": {"notes": ["By their coarse meshes of k-points, the list's energies can be several meV off.", "The crystal lies 19 meV per atom above another structure of this formula, one from the Materials Project in space group P2_1/c.", "Spins are opposed in all of the Fe–Fe pairs at 3.86 Å and in all at 5.44 Å. The pairs that O bridges at over 140° are Fe–O–Fe at 3.86 Å (153°), all opposed.", "This is the lowest state found from 13 collinear starts. The list's distances and energies, per Fe, are from rougher runs with fewer k-points, on the structure relaxed from parallel spins. With the two compared states relaxed and with the full k-points, this state lies 100 meV per Fe below parallel spins. The list leaves out further states, from −57 up."]}}